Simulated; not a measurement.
{"material": "amorphous Al₀.₆Ta₀.₄O₁.₆₃N₀.₁₈ on monolayer MoTe₂", "family": "amorphous insulators on monolayer channels", "design": {"channel": "MoTe2", "host": "Al", "guest": "Ta", "share": 0.4, "nitrogen": 0.1}, "what": "one periodic stack of amorphous Al₀.₆Ta₀.₄O₁.₆₃N₀.₁₈ and monolayer MoTe₂, with two interfaces", "formula": "Al33Mo12Ta22H8N11O92Te24", "method": "A stack is periodic, with one perfect trigonal prismatic sheet of 12 formula units between the two faces of a film of the insulator. The film was melted and quenched alone by the learned potential PET-MAD, with every mass set to 25 u, and four hydrogens on each face, which extra anions balance (two H₂O in an oxide). Restraints kept it within 21 Å, the anions apart, and each hydrogen on an anion near its face. That potential, with D3's dispersion, laid the sheet on the film and set the stack's height. Then r²SCAN+rVV10 relaxed its atoms for up to about eight steps at Γ, and r²SCAN at one other k-point lined up the sheet and the film's middle by the potentials at their atoms. The insulator's edges are medians over 6 cells of the glass alone, which PET-MAD quenched and r²SCAN relaxed. They are from PBE0 with 1/ε∞ of exact exchange, in one snapshot of PET-MAD's zero-point and 300 K vibrations. The sheet is cut from the 2H crystal, as r²SCAN+rVV10 relaxes that. Its edges are the free sheet's in HSE06, each moved as spin–orbit coupling moves r²SCAN's. The code is our DFT code, but for the crystal, the spin–orbit shifts and the glass's ε∞, which are VASP's.", "check_against_measurements": {"summary": "This method failed its check, against 20 barriers for holes by photoemission on MoS₂ and WS₂ of one or more layers. A change of insulator was 1.31 eV off (root mean square), where 0.5 was allowed and predicting no change gives 1.28. The values were 1.0 eV off, and the worst, one each of TiO₂ and ZnO, 2.5 eV. Three changes of channel on silica were 0.95 eV off, against 0.57. Six conduction edges by internal photoemission were from 0.4 eV too low to 1.4 eV too high. These figures are from before hydrogen was tethered to the anions in the melt. The channel's gap, which the barrier for electrons subtracts, is unchecked, as are the density, the permittivity and the bonds.", "properties": {}}, "caveats": ["The barriers rest on the dipoles of the film's faces, which the potential and the assumed amount of hydrogen set, and the standard errors leave that out. The potential feels no long-range field, and nothing keeps a film unpolarised. So a stack's barriers are for the film's middle, between faces whose own can differ by 2 eV. An insulator that is grown on a sheet may meet it quite differently, and its screening of the sheet's gap isn't included.", "A stack has a gap if r²SCAN gives it over 0.3 eV at its one k-point. The others are averaged in, and the mean is unsound if they are the majority.", "By our own rule, a cell is partly crystallised if its cations' strongest Bragg peak is over half a perfect crystal's. Glassy ones have 0.15 to 0.4 of it, and some lie between.", "The hybrid's gaps of these glasses can miss those of real films by about 2 eV either way. Silica's is 9.9 eV against a measured 8.9 (Afanas'ev and Stesmans, 2000).", "The quick quench leaves defects in some films, such as molecules of water, or silicon with under four anions."], "this_stack": {"electron_barrier_ev": 0.597, "hole_barrier_ev": 3.462, "r2scan_gap_at_one_k_point_ev": 1.357}, "mean_of_all_stacks": {"electron_barrier_ev": 0.937, "hole_barrier_ev": 3.118, "percent_with_a_gap": 100.0}, "partly_crystallised": false, "strongest_bragg_peak_of_the_cations": 0.201, "closest_pair_across_without_hydrogen": {"atoms": "Te–O", "angstrom": 3.14}, "hydrogens_on_no_anion": 0, "oxygens_with_two_or_more_hydrogens": 0, "quench_ps": 14.1, "structure_from_learned_potential": {"lattice_angstrom": [[12.271, 0.0, 0.0], [-6.135, 10.627, 0.0], [0.0, 0.0, 26.567]], "sites_fractional": [["Mo", 0.1375, 0.6522, 0.0654], ["Te", 0.8052, 0.3192, 0.9973], ["Te", 0.805, 0.3197, 0.1329], ["Mo", 0.3027, 0.9852, 0.0654], ["Te", 0.9717, 0.6528, 0.9976], ["Te", 0.9708, 0.6526, 0.133], ["Mo", 0.1386, 0.152, 0.0652], ["Te", 0.8046, 0.8182, 0.9967], ["Te", 0.8036, 0.8196, 0.1319], ["Mo", 0.3046, 0.4866, 0.0653], ["Te", 0.9713, 0.1519, 0.9985], ["Te", 0.9688, 0.1495, 0.1318], ["Mo", 0.4707, 0.819, 0.065], ["Te", 0.1381, 0.4861, 0.9973], ["Te", 0.138, 0.486, 0.133], ["Mo", 0.4721, 0.3212, 0.0649], ["Te", 0.1361, 0.9838, 0.9979], ["Te", 0.1371, 0.9859, 0.1335], ["Mo", 0.6373, 0.6526, 0.0644], ["Te", 0.3044, 0.3199, 0.9974], ["Te", 0.3064, 0.3198, 0.1322], ["Mo", 0.8025, 0.9841, 0.0642], ["Te", 0.4699, 0.6521, 0.9969], ["Te", 0.4721, 0.653, 0.1325], ["Mo", 0.6393, 0.153, 0.0652], ["Te", 0.3034, 0.8189, 0.9973], ["Te", 0.3044, 0.8192, 0.1327], ["Mo", 0.8048, 0.4861, 0.0652], ["Te", 0.4708, 0.1524, 0.9989], ["Te", 0.4716, 0.1534, 0.1321], ["Mo", 0.9708, 0.8189, 0.0655], ["Te", 0.6387, 0.4869, 0.9969], ["Te", 0.6385, 0.4875, 0.1325], ["Mo", 0.9715, 0.3199, 0.0654], ["Te", 0.6363, 0.9853, 0.9969], ["Te", 0.638, 0.9855, 0.1324], ["O", 0.3593, 0.1742, 0.5425], ["O", 0.5476, 0.3098, 0.6378], ["Al", 0.3169, 0.2136, 0.4864], ["O", 0.7955, 0.3719, 0.6063], ["Ta", 0.6189, 0.4535, 0.6911], ["O", 0.1072, 0.9112, 0.6405], ["Al", 0.8153, 0.6842, 0.6054], ["N", 0.9444, 0.4766, 0.3745], ["O", 0.99, 0.5553, 0.7656], ["Ta", 0.9952, 0.8683, 0.6992], ["O", 0.2216, 0.6064, 0.399], ["Al", 0.0417, 0.11, 0.5149], ["O", 0.6371, 0.8036, 0.7777], ["Al", 0.3345, 0.7803, 0.4075], ["Al", 0.5605, 0.3527, 0.8116], ["N", 0.9488, 0.2607, 0.3234], ["Al", 0.3814, 0.182, 0.7533], ["N", 0.4401, 0.9636, 0.3917], ["O", 0.0036, 0.1012, 0.4474], ["N", 0.115, 0.3235, 0.7783], ["O", 0.6997, 0.5513, 0.4588], ["Ta", 0.8403, 0.3094, 0.3459], ["Ta", 0.3857, 0.0908, 0.3866], ["O", 0.3447, 0.573, 0.789], ["Ta", 0.5005, 0.8513, 0.5165], ["O", 0.1949, 0.7966, 0.4122], ["Al", 0.0003, 0.0277, 0.3274], ["N", 0.3723, 0.4336, 0.6967], ["O", 0.1091, 0.1866, 0.3448], ["O", 0.9279, 0.6993, 0.4028], ["N", 0.0545, 0.3377, 0.4239], ["O", 0.9511, 0.4716, 0.4867], ["O", 0.75, 0.7623, 0.5727], ["N", 0.1265, 0.2531, 0.2388], ["Al", 0.7691, 0.84, 0.5153], ["O", 0.4348, 0.4025, 0.8075], ["O", 0.7254, 0.0381, 0.728], ["O", 0.8349, 0.8242, 0.4588], ["O", 0.5466, 0.3098, 0.8809], ["Ta", 0.6707, 0.0103, 0.6633], ["O", 0.4266, 0.1774, 0.8143], ["Al", 0.414, 0.1493, 0.8792], ["Ta", 0.3178, 0.4049, 0.7663], ["O", 0.228, 0.483, 0.8773], ["O", 0.4765, 0.5516, 0.334], ["O", 0.1522, 0.646, 0.5803], ["Al", 0.6086, 0.7346, 0.7203], ["O", 0.2402, 0.9047, 0.8264], ["Ta", 0.3379, 0.5448, 0.366], ["Al", 0.9168, 0.9557, 0.4191], ["O", 0.9739, 0.4285, 0.8535], ["O", 0.2821, 0.1354, 0.9082], ["Al", 0.6883, 0.9602, 0.7864], ["Ta", 0.6217, 0.373, 0.3207], ["N", 0.533, 0.3229, 0.7382], ["O", 0.9823, 0.9779, 0.2667], ["O", 0.9482, 0.7011, 0.5748], ["O", 0.2879, 0.1088, 0.4354], ["O", 0.8525, 0.7699, 0.6618], ["O", 0.7327, 0.3219, 0.2942], ["O", 0.8499, 0.0451, 0.8073], ["Ta", 0.6174, 0.3749, 0.4591], ["O", 0.6898, 0.5307, 0.6137], ["O", 0.6714, 0.8428, 0.6685], ["Al", 0.075, 0.3089, 0.6085], ["O", 0.8782, 0.0234, 0.3676], ["Ta", 0.8483, 0.3556, 0.5364], ["O", 0.4081, 0.0649, 0.6177], ["O", 0.1863, 0.4994, 0.496], ["O", 0.239, 0.8918, 0.572], ["O", 0.0131, 0.1806, 0.5696], ["O", 0.927, 0.7978, 0.7635], ["O", 0.6762, 0.3872, 0.3886], ["Al", 0.366, 0.6095, 0.8581], ["Ta", 0.2412, 0.0549, 0.5864], ["O", 0.0388, 0.7141, 0.319], ["Ta", 0.5993, 0.0536, 0.4258], ["O", 0.2167, 0.4533, 0.3188], ["O", 0.5089, 0.6303, 0.8776], ["O", 0.0047, 0.391, 0.5777], ["O", 0.8295, 0.16, 0.6301], ["O", 0.5637, 0.9744, 0.8121], ["N", 0.9837, 0.6986, 0.8501], ["O", 0.2579, 0.8139, 0.6611], ["N", 0.6873, 0.3565, 0.5229], ["Ta", 0.3988, 0.9026, 0.8365], ["O", 0.6825, 0.9505, 0.5886], ["Al", 0.5031, 0.1595, 0.6674], ["Ta", 0.02, 0.1283, 0.8082], ["O", 0.7606, 0.5676, 0.3284], ["O", 0.4445, 0.6913, 0.7018], ["Al", 0.6117, 0.8087, 0.3682], ["Al", 0.6586, 0.3859, 0.5889], ["O", 0.4357, 0.0198, 0.8887], ["Al", 0.1544, 0.5186, 0.5575], ["O", 0.6338, 0.787, 0.3041], ["O", 0.7313, 0.6915, 0.2428], ["Al", 0.8357, 0.0909, 0.5676], ["Al", 0.199, 0.3792, 0.4645], ["O", 0.6954, 0.7176, 0.379], ["Ta", 0.1033, 0.8354, 0.3685], ["O", 0.0151, 0.931, 0.3757], ["O", 0.7755, 0.4693, 0.7007], ["O", 0.6549, 0.1757, 0.6731], ["O", 0.7329, 0.4487, 0.8186], ["O", 0.092, 0.2785, 0.6727], ["N", 0.046, 0.2169, 0.8691], ["O", 0.867, 0.9983, 0.5247], ["O", 0.5407, 0.1845, 0.4335], ["O", 0.9443, 0.3865, 0.6929], ["Ta", 0.0593, 0.49, 0.4291], ["Ta", 0.0671, 0.8486, 0.8112], ["O", 0.3315, 0.8091, 0.7617], ["O", 0.4203, 0.818, 0.5771], ["Ta", 0.0997, 0.7498, 0.6095], ["Al", 0.3747, 0.9063, 0.6161], ["O", 0.1422, 0.8748, 0.7398], ["Al", 0.9067, 0.5961, 0.3526], ["O", 0.0108, 0.6667, 0.6703], ["O", 0.0221, 0.0334, 0.7108], ["O", 0.3626, 0.7523, 0.8643], ["O", 0.4693, 0.2235, 0.3377], ["Al", 0.0892, 0.3809, 0.849], ["O", 0.1999, 0.2565, 0.4969], ["Al", 0.9924, 0.1862, 0.3893], ["O", 0.3229, 0.4484, 0.4212], ["Ta", 0.9099, 0.5298, 0.8272], ["O", 0.2262, 0.4588, 0.602], ["O", 0.3853, 0.064, 0.7164], ["O", 0.4413, 0.7325, 0.3746], ["O", 0.7497, 0.189, 0.3963], ["O", 0.647, 0.9314, 0.411], ["Al", 0.0785, 0.3816, 0.7178], ["O", 0.1123, 0.0268, 0.5403], ["O", 0.5002, 0.9398, 0.6621], ["Al", 0.1548, 0.1743, 0.6887], ["O", 0.6058, 0.7838, 0.51], ["Ta", 0.3581, 0.548, 0.6551], ["Al", 0.637, 0.7861, 0.6056], ["O", 0.0638, 0.0042, 0.8254], ["O", 0.459, 0.3479, 0.468], ["Al", 0.784, 0.6841, 0.4233], ["O", 0.2503, 0.2108, 0.7462], ["O", 0.576, 0.0208, 0.4964], ["O", 0.4971, 0.6366, 0.6129], ["Al", 0.9361, 0.5309, 0.7046], ["O", 0.2301, 0.1618, 0.6363], ["Al", 0.2869, 0.8932, 0.7186], ["O", 0.2089, 0.5382, 0.7042], ["O", 0.5681, 0.4567, 0.2781], ["O", 0.8098, 0.1942, 0.5262], ["O", 0.6238, 0.6008, 0.7133], ["Al", 0.3231, 0.6683, 0.7435], ["O", 0.245, 0.9824, 0.3429], ["Al", 0.8094, 0.2844, 0.656], ["Al", 0.1064, 0.2987, 0.3013], ["O", 0.3758, 0.7749, 0.4706], ["Ta", 0.6475, 0.6392, 0.3063], ["H", 0.2128, 0.2622, 0.2336], ["H", 0.0194, 0.0506, 0.2444], ["H", 0.7748, 0.7816, 0.2375], ["H", 0.1183, 0.3056, 0.2112], ["H", 0.5773, 0.6808, 0.855], ["H", 0.592, 0.3676, 0.9076], ["H", 0.2376, 0.173, 0.8933], ["H", 0.0136, 0.1802, 0.9038]]}, "structure_after_r2scan": {"lattice_angstrom": [[12.271, 0.0, 0.0], [-6.135, 10.627, 0.0], [0.0, 0.0, 26.567]], "sites_fractional": [["Mo", 0.1144, 0.6569, 0.0627], ["Te", 0.7733, 0.3249, 0.993], ["Te", 0.7737, 0.3247, 0.1323], ["Mo", 0.2622, 0.9808, 0.0622], ["Te", 0.9391, 0.6571, 0.9984], ["Te", 0.9392, 0.6571, 0.1276], ["Mo", 0.1159, 0.1568, 0.0619], ["Te", 0.7723, 0.8231, 0.9926], ["Te", 0.7707, 0.8234, 0.1318], ["Mo", 0.2633, 0.4825, 0.062], ["Te", 0.938, 0.1567, 0.9993], ["Te", 0.9378, 0.1561, 0.1251], ["Mo", 0.4386, 0.8334, 0.0622], ["Te", 0.1057, 0.4914, 0.9926], ["Te", 0.1064, 0.4905, 0.1321], ["Mo", 0.441, 0.3336, 0.0618], ["Te", 0.1033, 0.9879, 0.9929], ["Te", 0.1056, 0.9909, 0.1318], ["Mo", 0.6139, 0.6576, 0.062], ["Te", 0.2735, 0.3252, 0.9926], ["Te", 0.2751, 0.3252, 0.1301], ["Mo", 0.761, 0.979, 0.0621], ["Te", 0.4379, 0.6578, 0.9977], ["Te", 0.4387, 0.6577, 0.1266], ["Mo", 0.6177, 0.1571, 0.0628], ["Te", 0.2709, 0.8231, 0.9927], ["Te", 0.2722, 0.8242, 0.1318], ["Mo", 0.7642, 0.4822, 0.0629], ["Te", 0.4417, 0.1567, 1.0], ["Te", 0.4401, 0.1573, 0.1265], ["Mo", 0.9378, 0.8319, 0.063], ["Te", 0.6076, 0.4924, 0.9932], ["Te", 0.6059, 0.4914, 0.1317], ["Mo", 0.9399, 0.3348, 0.0624], ["Te", 0.6053, 0.99, 0.9925], ["Te", 0.6054, 0.9894, 0.1321], ["O", 0.3692, 0.1759, 0.5439], ["O", 0.5533, 0.3109, 0.6357], ["Al", 0.3247, 0.2115, 0.4873], ["O", 0.7988, 0.3688, 0.6054], ["Ta", 0.6264, 0.4505, 0.6894], ["O", 0.1116, 0.9091, 0.6416], ["Al", 0.8228, 0.6852, 0.606], ["N", 0.9555, 0.4786, 0.3756], ["O", 0.9973, 0.5526, 0.7655], ["Ta", 0.9987, 0.8691, 0.7002], ["O", 0.2327, 0.6057, 0.3987], ["Al", 0.048, 0.1097, 0.516], ["O", 0.6454, 0.8012, 0.7771], ["Al", 0.3448, 0.7804, 0.4071], ["Al", 0.5691, 0.3477, 0.8118], ["N", 0.9577, 0.2671, 0.325], ["Al", 0.3822, 0.1742, 0.7557], ["N", 0.4489, 0.9648, 0.3921], ["O", 0.0049, 0.1021, 0.4492], ["N", 0.1197, 0.3212, 0.7792], ["O", 0.7009, 0.5516, 0.4552], ["Ta", 0.846, 0.3106, 0.3477], ["Ta", 0.3954, 0.0937, 0.387], ["O", 0.3528, 0.5711, 0.7892], ["Ta", 0.5065, 0.8513, 0.5176], ["O", 0.2038, 0.7952, 0.4126], ["Al", 0.0117, 0.0311, 0.3292], ["N", 0.3725, 0.43, 0.6979], ["O", 0.1158, 0.1892, 0.3476], ["O", 0.9401, 0.7024, 0.4057], ["N", 0.0643, 0.3405, 0.4246], ["O", 0.96, 0.473, 0.4872], ["O", 0.7549, 0.7604, 0.5734], ["N", 0.1136, 0.2291, 0.2427], ["Al", 0.7744, 0.8381, 0.5161], ["O", 0.4482, 0.4004, 0.8056], ["O", 0.7295, 0.0342, 0.7282], ["O", 0.8399, 0.824, 0.4594], ["O", 0.5526, 0.3129, 0.8815], ["Ta", 0.6748, 0.009, 0.6635], ["O", 0.4431, 0.1777, 0.8145], ["Al", 0.4212, 0.1519, 0.8808], ["Ta", 0.3255, 0.4029, 0.768], ["O", 0.2419, 0.4775, 0.8756], ["O", 0.4973, 0.5498, 0.3417], ["O", 0.1585, 0.6479, 0.5784], ["Al", 0.6149, 0.7318, 0.7197], ["O", 0.2472, 0.9073, 0.8237], ["Ta", 0.3524, 0.5429, 0.3669], ["Al", 0.9208, 0.9568, 0.42], ["O", 0.9843, 0.4279, 0.8539], ["O", 0.2812, 0.1334, 0.9024], ["Al", 0.6944, 0.9573, 0.7868], ["Ta", 0.6324, 0.3789, 0.3213], ["N", 0.5331, 0.3074, 0.7322], ["O", 0.9824, 0.9541, 0.273], ["O", 0.9557, 0.704, 0.5748], ["O", 0.2955, 0.1047, 0.4367], ["O", 0.8572, 0.7675, 0.6628], ["O", 0.7417, 0.3271, 0.295], ["O", 0.8553, 0.0448, 0.8081], ["Ta", 0.6262, 0.3757, 0.4579], ["O", 0.6991, 0.5304, 0.6143], ["O", 0.6761, 0.8404, 0.668], ["Al", 0.0797, 0.3084, 0.6096], ["O", 0.886, 0.0255, 0.3678], ["Ta", 0.8572, 0.3564, 0.5364], ["O", 0.4118, 0.0677, 0.6232], ["O", 0.1946, 0.4988, 0.4972], ["O", 0.248, 0.8957, 0.5733], ["O", 0.0185, 0.1824, 0.5696], ["O", 0.9297, 0.7978, 0.7641], ["O", 0.6905, 0.3816, 0.3889], ["Al", 0.3771, 0.6109, 0.8589], ["Ta", 0.2505, 0.0581, 0.5884], ["O", 0.0475, 0.718, 0.3209], ["Ta", 0.6085, 0.0541, 0.4269], ["O", 0.2345, 0.4512, 0.3183], ["O", 0.5239, 0.6367, 0.8743], ["O", 0.0102, 0.3918, 0.5786], ["O", 0.8329, 0.1585, 0.6296], ["O", 0.5683, 0.9697, 0.8124], ["N", 0.991, 0.6945, 0.8488], ["O", 0.2624, 0.8118, 0.6616], ["N", 0.6965, 0.3596, 0.5215], ["Ta", 0.404, 0.9016, 0.8371], ["O", 0.6856, 0.9496, 0.5882], ["Al", 0.5084, 0.1687, 0.6733], ["Ta", 0.0256, 0.1277, 0.8096], ["O", 0.7679, 0.5684, 0.3356], ["O", 0.4501, 0.6886, 0.7025], ["Al", 0.6196, 0.8102, 0.3667], ["Al", 0.6641, 0.3852, 0.5875], ["O", 0.4389, 0.0187, 0.8884], ["Al", 0.1609, 0.519, 0.5582], ["O", 0.6319, 0.7815, 0.3023], ["O", 0.7831, 0.714, 0.2522], ["Al", 0.8404, 0.0907, 0.5676], ["Al", 0.2077, 0.3794, 0.4655], ["O", 0.7188, 0.7347, 0.3761], ["Ta", 0.1129, 0.8388, 0.3705], ["O", 0.0258, 0.9358, 0.3793], ["O", 0.7812, 0.4641, 0.7008], ["O", 0.6579, 0.1736, 0.6733], ["O", 0.7398, 0.4421, 0.8156], ["O", 0.0965, 0.2765, 0.6735], ["N", 0.0522, 0.2137, 0.8708], ["O", 0.8729, 0.9959, 0.5266], ["O", 0.5488, 0.1834, 0.4338], ["O", 0.9488, 0.3824, 0.6925], ["Ta", 0.0712, 0.493, 0.4296], ["Ta", 0.0714, 0.8463, 0.8112], ["O", 0.3354, 0.8044, 0.762], ["O", 0.4238, 0.8205, 0.5774], ["Ta", 0.1064, 0.7501, 0.6098], ["Al", 0.3809, 0.9099, 0.6179], ["O", 0.1403, 0.8647, 0.7393], ["Al", 0.9182, 0.5992, 0.3552], ["O", 0.0159, 0.6581, 0.6684], ["O", 0.0267, 0.0341, 0.7112], ["O", 0.3657, 0.7498, 0.8643], ["O", 0.4791, 0.2292, 0.3386], ["Al", 0.0982, 0.3784, 0.8505], ["O", 0.2072, 0.2546, 0.4969], ["Al", 0.9969, 0.1882, 0.3906], ["O", 0.3332, 0.4495, 0.4235], ["Ta", 0.9167, 0.5244, 0.827], ["O", 0.2302, 0.457, 0.6026], ["O", 0.3846, 0.0554, 0.7194], ["O", 0.451, 0.732, 0.3743], ["O", 0.7626, 0.1892, 0.3991], ["O", 0.6529, 0.93, 0.4111], ["Al", 0.0839, 0.3799, 0.7188], ["O", 0.121, 0.0291, 0.5419], ["O", 0.505, 0.935, 0.6624], ["Al", 0.1605, 0.1749, 0.6907], ["O", 0.6107, 0.7818, 0.5121], ["Ta", 0.362, 0.5465, 0.6558], ["Al", 0.6401, 0.7843, 0.6051], ["O", 0.0652, 0.0004, 0.8256], ["O", 0.4664, 0.3436, 0.4669], ["Al", 0.7936, 0.6869, 0.4221], ["O", 0.254, 0.2075, 0.7488], ["O", 0.5821, 0.0204, 0.4973], ["O", 0.5004, 0.6349, 0.6131], ["Al", 0.9422, 0.5265, 0.7047], ["O", 0.237, 0.1625, 0.6385], ["Al", 0.2883, 0.8872, 0.7201], ["O", 0.214, 0.5372, 0.7045], ["O", 0.5907, 0.471, 0.2768], ["O", 0.8176, 0.1948, 0.5251], ["O", 0.6269, 0.5954, 0.7123], ["Al", 0.3288, 0.6652, 0.7443], ["O", 0.2551, 0.9836, 0.3436], ["Al", 0.8121, 0.2824, 0.6558], ["Al", 0.1146, 0.299, 0.3022], ["O", 0.3846, 0.7742, 0.4707], ["Ta", 0.6672, 0.6485, 0.3056], ["H", 0.1985, 0.2479, 0.229], ["H", 0.0143, 0.013, 0.2449], ["H", 0.8436, 0.8043, 0.2496], ["H", 0.0665, 0.2375, 0.2129], ["H", 0.5883, 0.6867, 0.8499], ["H", 0.5833, 0.3758, 0.9077], ["H", 0.2462, 0.1842, 0.8915], ["H", 0.0179, 0.1786, 0.9057]]}, "definitions": "The barrier for holes is the channel's valence edge less the insulator's, and that for electrons is the insulator's conduction edge less the channel's. By our own rule, the glass's valence edge passes over one filled level for every 20 anions, which in oxides usually puts it 0.2 to 0.7 eV under the highest, and with nitrogen can put it further. Its conduction edge passes over up to as many empty levels that are spread over fewer than ten atoms.", "run_times": ["r²SCAN and HSE06 on the channel in our DFT code, 2 runs (3 to 12 atoms): 17 to 235 s each on 16 vCPUs (AMD EPYC, Intel Xeon).", "melt, quench and vibrations of the glass with PET-MAD, 6 runs (112 atoms): 1,071 to 1,195 s each on 4 vCPUs (Intel Xeon).", "r²SCAN relaxation of the glass in our DFT code, 6 runs (112 atoms): 168 to 369 s each on 16 vCPUs (AMD EPYC, Intel Xeon).", "levels of the glass in our DFT code, once with HSE06 and twice with dielectric-dependent PBE0, 6 runs (112 atoms): 182 to 324 s each on 16 vCPUs (AMD EPYC).", "melt and quench of the film with PET-MAD, 16 runs (166 atoms): 1,031 to 3,169 s each on 4 vCPUs (AMD EPYC, Intel Xeon).", "relaxation of the sheet on the film with PET-MAD and D3, 16 runs (202 atoms): 475 to 1,408 s each on 4 vCPUs (AMD EPYC, Intel Xeon).", "r²SCAN+rVV10 relaxation of the stack in our DFT code, 16 runs (202 atoms): 98 to 192 s each on 16 vCPUs (AMD EPYC, Intel Xeon)."]}